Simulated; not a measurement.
{"molecule": "SiMe2(OtBu)", "what": "The cross section and rate for the ionisation of (tert-butoxo)dimethylsilicon by electrons, with its polarisability, in the gas", "formula": "C6H15OSi", "ligands": {"Me": "methyl", "OtBu": "tert-butoxo"}, "about": "Each species is calculated as one molecule in vacuum, in its lowest form found. Molecules are chosen to fill series, and some have never been made.", "series": ["The ions of MMe2(OtBu), in the gas", "The ions of Si(OtBu)X2, in the gas", "The ions of SiMe2X, in the gas", "The ions of SiMeₙ(OtBu), in the gas", "The ions of SiMe₃₋ₙ(OtBu)ₙ, in the gas"], "method": {"structure": "The lowest form found of the neutral, a doublet, from starts that the learned potential OrbMol-v2 proposed. It was relaxed in ωB97X-D3(BJ), in PySCF.", "cross_section": "The binary-encounter-Bethe (BEB) model of Kim and Rudd (Phys. Rev. A 50, 3954), a formula with no fitted constant, on the binding and kinetic energies of Hartree–Fock orbitals from PySCF 2.15.1. Those are in def2-TZVP. The level with the largest share (96%) of the orbital that ωB97X-D3(BJ)'s ion lacks is moved to ωB97M-V's vertical ionisation energy, as is any that lies above that, and the others keep Hartree–Fock's energies, which are often too deep. The rates depend strongly on those levels, so they're rougher than the peak. It's the total over all the ions that a collision gives, but leaves out excitation followed by autoionisation. Orbitals of like energies are listed together. Atoms beyond Ne have that basis uncontracted, and SBKJC core potentials, after Huo and Kim (Chem. Phys. Lett. 319, 576). Ionisation from those cores is left out.", "on_G₀W₀'s_levels": "The same sum, on ωB97X-D3(BJ)'s orbitals in that basis, with their binding energies from PySCF's G₀W₀ (density-fitted, by analytic continuation), and with no level moved. Each estimates a band of the photoelectron spectrum, without spin–orbit coupling, though beyond about 20 eV a real band often breaks up into satellites. Levels that DFT puts deeper than 40 eV only keep DFT's energies, and are marked so. A level's make-up is Löwdin's, in the free atoms' orbitals. Each spin has levels of its own, which only roughly stand for the ion's multiplets.", "dipole_and_polarisability": "ωB97M-V without its VV10 term, in PySCF, with all electrons in x2c-TZVPPall and diffuse functions. The polarisability is the electronic part alone, from the dipole in small static fields."}, "checks_against_measurements": ["On 13 measured peak cross sections of main-group molecules (etchants, CO2 and halides of Si, Ga, Ge and Sn), BEB on Hartree–Fock's levels is off by a mean of 1.54 Å² (20.6%), and it misses the limits that were set beforehand (20% in values, 50% in their differences, and 85% of those with the right sign). Its mean signed error is -9.8%, and its largest is 3.71 Å². Its differences between related molecules are 38% off, and 10 of the 11 that are clearly not zero have the right sign. On those 13, BEB on G₀W₀'s levels is off by 22.7%, and misses the limits too. On 7 more (alcohols, oxides of nitrogen and C2H2), which are too few to judge, the two are off by 12.5% and 20.6%, or 16.1% and 19.5% with a rough value for SiMe4.", "The rates, and the cross sections away from the peak, aren't checked.", "On 240 measured photoelectron bands up to 20 eV, of 50 small closed-shell molecules with no metal (matched in order), G₀W₀ is off by a mean of 0.24 eV (1.6%) and at most 1.0 eV, which passes the limit of 3% that was set beforehand. On 58 measured first bands of closed shells, many with heavy atoms, G₀W₀ is off by a mean of 0.15 eV (1.3%) and at most 0.5 eV, which passes the limit of 3% that was set beforehand. Radicals' aren't checked.", "On 16 measured polarisabilities (of hydrides, halides, three metallocenes and OsO4), ωB97M-V is off by a mean of 0.31 Å³ (3.6%), which passes the limit of 6% that was set beforehand, as do its trends. It had no case like this one, so this counts as unchecked."], "vertical_ionisation_energy_eV": {"ωB97M-V": 6.86, "PBE0-D3(BJ)": 7.02, "r²SCAN-D4": 7.01, "B2GP-PLYP-D3(BJ)": 6.96, "CCSD(T)": 7.02}, "Hartree–Fock_orbitals_[binding_eV,kinetic_eV,electrons]": [[8.2, 23.4, 1, "moved to the ionisation energy"], [11.0, 39.8, 1], [11.3, 42.0, 1], [12.0, 45.1, 1], [12.3, 38.7, 3], [13.7, 36.3, 4], [13.9, 34.1, 1], [13.9, 38.4, 1], [14.0, 28.9, 2], [14.5, 26.5, 4], [14.9, 27.0, 3], [15.2, 28.9, 1], [15.3, 26.0, 4], [15.6, 27.5, 1], [16.0, 24.3, 1], [17.0, 31.9, 4], [18.1, 34.6, 2], [21.1, 41.5, 2], [25.0, 33.3, 2], [25.5, 33.9, 5], [25.9, 30.6, 1], [28.9, 40.1, 2], [36.4, 67.0, 2], [305.4, 435.9, 12], [558.7, 794.3, 2]], "BEB_cross_section_Å²": {"8 eV": 0.228, "10 eV": 0.615, "12 eV": 1.0, "15 eV": 2.35, "20 eV": 6.89, "30 eV": 13.7, "50 eV": 19.5, "70 eV": 20.8, "100 eV": 20.2, "200 eV": 16.1, "500 eV": 9.4, "1000 eV": 5.69}, "its_peak": {"eV": 75, "Å²": 20.8}, "BEB_rate_coefficient_for_Maxwellian_electrons_m³_per_s": {"kT = 2 eV": {"value": 7.8e-16, "with_the_methods'_highest_and_lowest_ionisation_energies": [7.1e-16, 7.8e-16]}, "kT = 3 eV": {"value": 4.5e-15, "with_the_methods'_highest_and_lowest_ionisation_energies": [4.3e-15, 4.5e-15]}, "kT = 5 eV": {"value": 2.6e-14, "with_the_methods'_highest_and_lowest_ionisation_energies": [2.6e-14, 2.6e-14]}, "kT = 10 eV": {"value": 1.4e-13, "with_the_methods'_highest_and_lowest_ionisation_energies": [1.4e-13, 1.4e-13]}}, "on_G₀W₀'s_levels": {"G₀W₀_levels_[binding_eV,kinetic_eV,electrons,make-up]": [[7.4, 24.9, 1, "52% Si 3p"], [10.0, 48.0, 1, "43% C 2p, 42% O 2p"], [10.2, 49.3, 1, "44% O 2p, 42% C 2p"], [10.8, 48.0, 1, "41% O 2p, 40% C 2p"], [11.1, 45.3, 1, "47% C 2p, 32% O 2p"], [11.4, 35.6, 2, "62% C 2p"], [12.7, 37.0, 5, "49% C 2p, 27% H 1s"], [13.0, 35.8, 1, "50% C 2p, 27% H 1s"], [13.2, 29.9, 2, "56% C 2p, 40% H 1s"], [13.8, 27.1, 4, "59% C 2p, 38% H 1s"], [14.1, 27.6, 5, "57% C 2p, 33% H 1s"], [14.5, 25.8, 4, "57% C 2p, 30% H 1s"], [14.8, 24.9, 1, "59% C 2p, 20% H 1s"], [15.6, 30.6, 4, "58% C 2p, 21% H 1s"], [16.5, 33.9, 2, "51% C 2p"], [19.0, 42.6, 2, "31% O 2p, 20% C 2s"], [22.0, 34.3, 2, "52% C 2s, 37% H 1s"], [22.5, 35.4, 4, "48% C 2s, 32% H 1s"], [22.7, 31.3, 2, "49% C 2s, 34% H 1s"], [25.1, 41.6, 2, "52% C 2s"], [30.6, 66.4, 2, "61% O 2s"], [279.5, 435.5, 12, "99% C 1s", "DFT's"], [522.4, 793.8, 2, "100% O 1s", "DFT's"]], "BEB_cross_section_Å²": {"8 eV": 0.103, "10 eV": 0.43, "12 eV": 1.04, "15 eV": 3.12, "20 eV": 8.5, "30 eV": 16.1, "50 eV": 22.2, "70 eV": 23.4, "100 eV": 22.6, "200 eV": 17.8, "500 eV": 10.3, "1000 eV": 6.24}, "its_peak": {"eV": 72, "Å²": 23.4}, "BEB_rate_coefficient_for_Maxwellian_electrons_m³_per_s": {"kT = 2 eV": 7.2e-16, "kT = 3 eV": 5e-15, "kT = 5 eV": 3.1e-14, "kT = 10 eV": 1.6e-13}, "agreement": "Its first level, at 7.35 eV, is 7% above ωB97M-V's vertical ionisation energy. Its peak is 12% above that on Hartree–Fock's levels, and its rate at kT = 3 eV is 10% above theirs."}, "in_ωB97M-V": {"dipole_moment_D": 0.85, "mean_polarisability_Å³": 16.7}, "atoms_in_ωB97X-D3(BJ)_Å": "Si 0.000 0.000 0.000; C 1.225 0.378 -1.365; H 0.715 0.477 -2.336; H 1.742 1.328 -1.147; H 1.986 -0.413 -1.450; C -1.299 1.359 0.067; H -0.819 2.316 0.334; H -2.091 1.155 0.803; H -1.772 1.475 -0.921; C -0.817 -0.397 3.076; C 0.621 -0.687 2.640; C 1.614 -0.097 3.641; C 0.843 -2.193 2.480; O 0.900 -0.051 1.386; H -1.020 -0.842 4.063; H -0.987 0.689 3.143; H -1.536 -0.822 2.358; H 2.645 -0.277 3.300; H 1.486 -0.552 4.635; H 1.464 0.990 3.729; H 1.870 -2.389 2.139; H 0.145 -2.605 1.734; H 0.682 -2.719 3.435", "run_times": ["ωB97X-D3(BJ) relaxations of a neutral species, with its vibrations, and its single points in four functionals and with spin–orbit coupling, and its ions at that structure, its Hartree–Fock orbitals and its dipole in small fields, in PySCF (23 atoms): 1,146 s on 8 vCPUs (AMD EPYC).", "ωB97X-D3(BJ) single points of a neutral and its cation, with the neutral's Hartree–Fock orbitals and G0W0 levels, in PySCF (23 atoms): 162 s on 8 vCPUs (AMD EPYC)."]}